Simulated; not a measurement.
{"molecule": "SiCl3(NEtMe)", "what": "The cross section and rate for the ionisation of trichloro(ethylmethylamino)silane by electrons, with its polarisability, in the gas", "formula": "C3H8Cl3NSi", "ligands": {"NEtMe": "ethylmethylamido"}, "about": "Each species is calculated as one molecule in vacuum, in its lowest form found. Molecules are chosen to fill series, and some have never been made.", "series": ["The ions of MCl3(NEtMe), in the gas", "The ions of Si(NEtMe)X3, in the gas", "The ions of SiCl3X, in the gas"], "method": {"structure": "The lowest form found of the neutral, a singlet, from starts that the learned potential OrbMol-v2 proposed. It was relaxed in ωB97X-D3(BJ), in PySCF.", "cross_section": "The binary-encounter-Bethe (BEB) model of Kim and Rudd (Phys. Rev. A 50, 3954), a formula with no fitted constant, on the binding and kinetic energies of Hartree–Fock orbitals from PySCF 2.15.1. Those are in def2-TZVP. The level with the largest share (99%) of the orbital that ωB97X-D3(BJ)'s ion lacks is moved to ωB97M-V's vertical ionisation energy, as is any that lies above that, and the others keep Hartree–Fock's energies, which are often too deep. The rates depend strongly on those levels, so they're rougher than the peak. It's the total over all the ions that a collision gives, but leaves out excitation followed by autoionisation. Orbitals of like energies are listed together. Atoms beyond Ne have that basis uncontracted, and SBKJC core potentials, after Huo and Kim (Chem. Phys. Lett. 319, 576). Ionisation from those cores is left out.", "on_G₀W₀'s_levels": "The same sum, on ωB97X-D3(BJ)'s orbitals in that basis, with their binding energies from PySCF's G₀W₀ (density-fitted, by analytic continuation), and with no level moved. Each estimates a band of the photoelectron spectrum, without spin–orbit coupling, though beyond about 20 eV a real band often breaks up into satellites. Levels that DFT puts deeper than 40 eV only keep DFT's energies, and are marked so. A level's make-up is Löwdin's, in the free atoms' orbitals.", "dipole_and_polarisability": "ωB97M-V without its VV10 term, in PySCF, with all electrons in x2c-TZVPPall and diffuse functions. The polarisability is the electronic part alone, from the dipole in small static fields."}, "checks_against_measurements": ["On 13 measured peak cross sections of main-group molecules (etchants, CO2 and halides of Si, Ga, Ge and Sn), BEB on Hartree–Fock's levels is off by a mean of 1.54 Å² (20.6%), and it misses the limits that were set beforehand (20% in values, 50% in their differences, and 85% of those with the right sign). Its mean signed error is -9.8%, and its largest is 3.71 Å². Its differences between related molecules are 38% off, and 10 of the 11 that are clearly not zero have the right sign. On those 13, BEB on G₀W₀'s levels is off by 22.7%, and misses the limits too. On 7 more (alcohols, oxides of nitrogen and C2H2), which are too few to judge, the two are off by 12.5% and 20.6%, or 16.1% and 19.5% with a rough value for SiMe4.", "The rates, and the cross sections away from the peak, aren't checked.", "On 240 measured photoelectron bands up to 20 eV, of 50 small closed-shell molecules with no metal (matched in order), G₀W₀ is off by a mean of 0.24 eV (1.6%) and at most 1.0 eV, which passes the limit of 3% that was set beforehand. On 58 measured first bands of closed shells, many with heavy atoms, G₀W₀ is off by a mean of 0.15 eV (1.3%) and at most 0.5 eV, which passes the limit of 3% that was set beforehand. Radicals' aren't checked.", "On 16 measured polarisabilities (of hydrides, halides, three metallocenes and OsO4), ωB97M-V is off by a mean of 0.31 Å³ (3.6%), which passes the limit of 6% that was set beforehand, as do its trends. It had no case like this one, so this counts as unchecked."], "vertical_ionisation_energy_eV": {"ωB97M-V": 9.04, "PBE0-D3(BJ)": 8.85, "r²SCAN-D4": 8.7, "B2GP-PLYP-D3(BJ)": 9.03, "CCSD(T)": 9.14}, "Hartree–Fock_orbitals_[binding_eV,kinetic_eV,electrons]": [[10.4, 42.2, 2, "moved to the ionisation energy"], [12.3, 25.0, 2], [12.7, 25.1, 4], [13.1, 29.4, 2], [13.5, 25.2, 6], [14.3, 29.1, 2], [14.6, 31.2, 2], [15.1, 27.1, 2], [15.4, 24.7, 4], [15.8, 28.1, 2], [16.9, 28.9, 2], [17.7, 23.2, 2], [17.7, 27.8, 2], [19.4, 26.7, 2], [22.8, 34.3, 2], [25.2, 37.0, 2], [27.8, 36.9, 2], [29.9, 14.9, 4], [30.9, 14.8, 2], [33.4, 43.7, 2], [306.3, 436.0, 6], [423.5, 601.8, 2]], "BEB_cross_section_Å²": {"10 eV": 0.135, "12 eV": 0.425, "15 eV": 1.95, "20 eV": 6.7, "30 eV": 13.8, "50 eV": 19.8, "70 eV": 21.1, "100 eV": 20.6, "200 eV": 16.2, "500 eV": 9.42, "1000 eV": 5.68}, "its_peak": {"eV": 74, "Å²": 21.2}, "BEB_rate_coefficient_for_Maxwellian_electrons_m³_per_s": {"kT = 2 eV": {"value": 3.5e-16, "with_the_methods'_highest_and_lowest_ionisation_energies": [3.4e-16, 4e-16]}, "kT = 3 eV": {"value": 3.2e-15, "with_the_methods'_highest_and_lowest_ionisation_energies": [3.1e-15, 3.4e-15]}, "kT = 5 eV": {"value": 2.3e-14, "with_the_methods'_highest_and_lowest_ionisation_energies": [2.3e-14, 2.4e-14]}, "kT = 10 eV": {"value": 1.3e-13, "with_the_methods'_highest_and_lowest_ionisation_energies": [1.3e-13, 1.4e-13]}}, "on_G₀W₀'s_levels": {"G₀W₀_levels_[binding_eV,kinetic_eV,electrons,make-up]": [[9.4, 43.2, 2, "64% N 2p"], [11.6, 25.3, 2, "100% Cl 3p"], [12.0, 25.5, 4, "90% Cl 3p"], [12.3, 30.4, 2, "51% Cl 3p"], [12.7, 23.4, 2, "96% Cl 3p"], [12.8, 26.4, 4, "61% Cl 3p"], [13.6, 30.3, 4, "46% C 2p, 26% H 1s"], [14.2, 28.7, 2, "49% C 2p, 22% H 1s"], [14.4, 25.1, 4, "54% Cl 3p"], [14.8, 27.5, 2, "37% C 2p, 23% Cl 3p"], [15.6, 28.6, 2, "45% C 2p"], [16.4, 29.4, 2, "45% C 2p, 23% N 2p"], [16.5, 23.0, 2, "32% Cl 3p, 31% C 2p"], [17.8, 27.1, 2, "24% C 2p, 21% Cl 3p"], [20.5, 34.4, 2, "25% H 1s, 25% C 2s"], [22.3, 38.0, 2, "37% C 2s, 30% H 1s"], [24.4, 37.9, 2, "53% C 2s, 26% H 1s"], [25.3, 15.0, 4, "84% Cl 3s"], [26.2, 16.0, 2, "69% Cl 3s"], [28.5, 42.9, 2, "42% N 2s, 22% C 2s"], [280.3, 435.5, 6, "99% C 1s", "DFT's"], [392.4, 601.3, 2, "100% N 1s", "DFT's"]], "BEB_cross_section_Å²": {"10 eV": 0.0779, "12 eV": 0.386, "15 eV": 2.74, "20 eV": 8.29, "30 eV": 16.2, "50 eV": 22.5, "70 eV": 23.7, "100 eV": 22.8, "200 eV": 17.8, "500 eV": 10.3, "1000 eV": 6.17}, "its_peak": {"eV": 72, "Å²": 23.7}, "BEB_rate_coefficient_for_Maxwellian_electrons_m³_per_s": {"kT = 2 eV": 4.1e-16, "kT = 3 eV": 3.9e-15, "kT = 5 eV": 2.9e-14, "kT = 10 eV": 1.6e-13}, "agreement": "Its first level, at 9.38 eV, is 4% above ωB97M-V's vertical ionisation energy. Its peak is 12% above that on Hartree–Fock's levels, and its rate at kT = 3 eV is 24% above theirs."}, "in_ωB97M-V": {"dipole_moment_D": 2.64, "mean_polarisability_Å³": 16.2}, "atoms_in_ωB97X-D3(BJ)_Å": "Si 0.000 0.000 0.000; Cl 1.176 -1.644 -0.307; Cl 0.253 0.501 1.956; Cl 0.720 1.492 -1.172; C -2.013 -0.977 -2.719; C -2.245 0.064 -1.626; N -1.625 -0.272 -0.343; C -2.335 -1.274 0.444; H -0.938 -1.072 -2.943; H -2.532 -0.688 -3.646; H -2.385 -1.969 -2.420; H -1.864 1.041 -1.955; H -3.326 0.196 -1.445; H -3.364 -0.933 0.649; H -1.836 -1.426 1.412; H -2.385 -2.252 -0.066", "run_times": ["ωB97X-D3(BJ) relaxations of a neutral species, with its vibrations, and its single points in four functionals and with spin–orbit coupling, and its ions at that structure, its Hartree–Fock orbitals and its dipole in small fields, in PySCF (16 atoms): 1,032 s on 8 vCPUs (AMD EPYC).", "ωB97X-D3(BJ) single points of a neutral and its cation, with the neutral's Hartree–Fock orbitals and G0W0 levels, in PySCF (16 atoms): 171 s on 8 vCPUs (AMD EPYC)."]}